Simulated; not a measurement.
{"formula": "CsAc2(IO6)(O2)", "space_group": "P2/m", "property": "Bader charges", "method": {"name": "r²SCAN, with Bader's analysis of the density", "program": "our DFT code", "known_error": "In our tests on over 100 crystals, our DFT code's and VASP's mean charges of an element differed by 0.01 e in the median, and by about 0.3 e at most, in perchlorates, where our DFT code's match a calculation with all the electrons."}, "notes": ["Sites are numbered by element in the order of the structure's list, and are given only where an element's atoms differ by 0.05 e or more.", "A Bader charge is not an oxidation state: in a salt it's usually smaller, and in an alloy it also counts how the atoms share the space.", "Our own script averages the atoms' charges, and gives any maximum of the density on a bond between two like atoms of a non-metal or metalloid to those atoms.", "The values leave out spin–orbit coupling.", "The remaining notes are on the crystal's structure and ground state.", "The gap in r²SCAN is typically 20 to 30% too narrow, by our tests."], "values": {"mean_charges_e": {"Cs": 0.87, "Ac": 2.34, "I": 3.58, "O": -1.14}, "charges_of_unlike_sites_e": {"O1": -1.24, "O2": -0.78, "O3": -1.27}, "mean_basin_volumes_Å3": {"Cs": 33.6, "Ac": 21.1, "I": 8.4, "O": 14.2}}, "structure": {"cell": {"a": 4.654, "b": 5.436, "c": 8.138, "beta": 105.76}, "sites": [["Cs", "1a", 0, 0, 0], ["Ac", "2n", 0.3872, 0.5, 0.6966], ["I", "1c", 0, 0, 0.5], ["O", "2m", 0.3259, 0, 0.6946], ["O", "2n", 0.3355, 0.5, 0.9931], ["O", "4o", 0.1663, 0.2582, 0.3979]], "relaxed_in": "r²SCAN", "starting_structure": "a calculated one from the Alexandria database"}, "ground_state": {"method": "r²SCAN", "program": "our DFT code", "energy_above_hull_meV_per_atom": 13, "magnetic_order": "none"}, "run_times": {"this_property": ["Our DFT code, r²SCAN single point with Bader charges (12 atoms, 192 k-points): 54 s on 4 vCPUs (Intel Xeon)."]}}